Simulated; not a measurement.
{"material": "amorphous ZrO₂", "defect": "Tl in place of Zr", "method": "These results are calculated by density functional theory, in the hybrid HSE06 unless a key names another functional. The film is modelled by 6 periodic cells, with no surface, which were chosen from 12 for a low energy and a wide gap. First the learned potential PET-MAD-S 1.6 quenched them from the melt at about 70 K/ps, with springs to keep hot anions from pairing. r²SCAN then aged each by keeping whichever of over 100 local disturbances lowered it, and r²SCAN+rVV10 relaxed it to zero stress. Plain r²SCAN then relaxed its atoms once more. Each site is a random Zr atom of a cell. The film only relaxes about the defect, and isn't melted or annealed with it, so an impurity that was there during growth may be bonded otherwise. Our plane-wave PAW DFT code relaxed each charge at fixed volume and spin, first in r²SCAN (500 eV) from distorted starts and from the neighbouring charges' structures, and then in HSE06 (450 eV) from the best of those, at Γ. Spin–orbit coupling and zero-point motion are left out. Charged cells have Kumagai and Oba's correction, and vertical levels that of Gake et al., both in our own code, with the film's dielectric constants from perturbation theory in r²SCAN, at Γ in one to three of its cells.", "known_error": "In our tests, mostly on vacancies, H and main-group guests in oxides and nitrides, a site's thermodynamic level in HSE06 moved by 0.05 eV in VASP at the same structures (root mean square), by 0.2 in a cell four times as large, and by 0.2 with 60% more starts, which moved a mean of six sites by 0.1. Most hardly moved, and a few by 1 eV or more. Those starts moved HSE06's vertical levels by 0.4 eV, and formation energies in both HSE06 and r²SCAN by 0.2, apart from two sites in Si₃N₄. Where we compared them, HSE06's gaps of such cells lay from about 1.5 eV under measured ones (SiO₂ and AlN) to about 1 over (Nb₂O₅), so whether a level near an edge is in a real film's gap isn't settled.", "check_against_measurements": "In HSE06, eleven vertical levels in amorphous oxides were 0.9 eV from measured absorption, photoemission and detrapping energies (root mean square), which misses our bar of 0.6, though an absorption also has the attraction that these leave out. The error in a change was 1.2 eV, against 2.1 for predicting none. HSE06's thermodynamic levels in two silicate glasses failed against redox potentials in melts: under 80% of pairs were in order, and changes were worse than predicting none. A melt compensates each charge and these cells don't, and the errors follow the defect's charge, by about 1 eV for each unit.", "definitions": "A level is the Fermi level at which two relaxed charges are equal in energy, whatever barrier lies between them. A vertical level keeps the atoms of its first charge, and has no attraction between electron and hole. Each method's edges are its own highest filled and lowest empty levels of the same cell with nothing added. They can be tail states, and they and the film's own traps can lie on the miscoordinated atoms that a fast quench leaves. U is the level at which a charge gains an electron less that at which it loses one. It is given only at sites where every carrier is on or beside the defect, and the spin on the Tl changes in both steps with no bond between anions made or broken, so its mean needn't be the difference of the mean levels. A carrier counts as spread if under about half of it lies in a sphere of 15 atoms' volume. So small a cell can't hold a shallow, hydrogen-like state. A state with no unpaired electron is spin-restricted. Each method has its own state of each charge, which is the lowest that it found, except that one with a spread carrier has to be 0.7 eV lower to count, and one with a carrier trapped elsewhere 0.5 eV. Charges that weren't tried can be lower, as the film itself can trap further carriers. A bond is any contact within 0.45 Å of the covalent radii's sum that no third atom bridges at over 80°. Formation energies have the Fermi level at the method's own valence edge, and exchange atoms with hcp Tl and ω-Zr. They leave out what the glass itself gained, where undoing the defect shows a gain. If the Tl held all the change, its formal valence would be the charge plus 4. An atom's spin or share is that in its Voronoi cell.", "charges_tried": ["0", "−1", "−2", "−3"], "site": "4 of 6", "place_angstrom": [4.1, 2.28, 10.67], "bonds_of_the_Zr_that_was_there_in_r2scan": "O at 2.03, O at 2.04, O at 2.06, O at 2.10, O at 2.15, O at 2.26 Å", "the_host_cells_atoms_by_number_of_bonds_in_r2scan": {"O": {"2": 1, "3": 39, "4": 31, "5": 1}, "Zr": {"5": 1, "6": 10, "7": 18, "8": 6, "9": 1}}, "structure_before_relaxing_made_from_the_r2scan_host": {"lattice_angstrom": [[11.041, -0.107, 0.122], [-0.105, 10.782, 0.028], [0.122, 0.026, 10.953]], "positions_angstrom": {"O1": [5.51, 8.08, 8.32], "O2": [8.86, 9.59, 6.84], "O3": [7.61, 2.28, 3.08], "O4": [1.16, 2.98, 8.62], "O5": [11.15, 0.5, 3.02], "O6": [10.38, 8.75, 3.16], "O7": [1.52, 3.02, 2.98], "O8": [6.47, 6.99, 5.69], "O9": [3.62, 4.67, 4.07], "O10": [1.68, 5.75, 6.64], "O11": [10.13, 2.62, 3.97], "O12": [0.01, 10.02, 5.31], "O13": [8.97, 2.96, 6.81], "O14": [3.44, 6.19, 1.74], "O15": [5.95, 10.81, 1.0], "O16": [10.96, 1.45, 0.61], "O17": [1.36, 7.7, 2.43], "O18": [6.65, 10.37, 7.87], "O19": [3.98, 9.47, 10.57], "O20": [6.3, 4.5, 7.44], "O21": [0.98, 7.93, 10.6], "O22": [0.72, 5.46, 1.34], "O23": [4.55, 5.43, 10.55], "O24": [4.47, 9.23, 6.11], "O25": [5.47, 8.26, 1.84], "O26": [9.02, 11.32, 9.09], "O27": [6.74, 1.75, 6.03], "O28": [7.2, 5.17, 1.77], "O29": [3.93, 6.95, 5.13], "O30": [5.68, 6.32, 3.46], "O31": [2.52, 0.99, 10.52], "O32": [7.64, -1.32, 10.39], "O33": [5.76, 2.84, 0.75], "O34": [9.82, 8.29, 8.94], "O35": [1.56, 7.88, 5.03], "O36": [2.75, 9.08, 8.3], "O37": [1.91, 10.08, 1.52], "O38": [4.08, 3.5, 6.29], "O39": [7.22, 4.72, 9.86], "O40": [0.88, 5.55, 4.19], "O41": [8.94, 8.22, 0.98], "O42": [7.56, 8.13, 3.37], "O43": [6.88, 9.59, 5.28], "O44": [6.84, 4.45, 4.73], "O45": [9.06, 0.79, 5.12], "O46": [0.67, 7.89, 7.31], "O47": [8.34, 10.53, 2.71], "O48": [5.5, -0.41, 3.36], "O49": [9.83, 6.15, 10.54], "O50": [5.21, 0.97, 9.47], "O51": [3.99, 3.34, 8.91], "O52": [4.86, 1.91, 4.15], "O53": [9.47, 3.35, 9.7], "O54": [9.57, 6.08, 2.7], "O55": [1.84, 5.56, 9.3], "O56": [7.26, 2.23, 8.6], "O57": [9.19, 7.46, 5.36], "O58": [6.47, 7.07, 10.67], "O59": [8.13, 1.59, 0.54], "O60": [2.18, 0.72, 4.27], "O61": [10.13, 5.5, 7.65], "O62": [3.83, 1.21, 1.72], "O63": [4.37, 0.84, 7.04], "O64": [9.39, 4.86, 4.84], "O65": [3.43, 8.74, 3.34], "O66": [2.5, 3.34, 0.59], "O67": [1.54, 2.87, 5.88], "O68": [10.7, 0.94, 7.19], "O69": [9.55, 3.51, 1.63], "O70": [7.68, 6.7, 8.24], "O71": [0.52, 10.59, 9.18], "O72": [4.08, 5.98, 7.49], "Zr73": [10.72, 9.62, 7.65], "Zr74": [2.8, 7.58, 6.77], "Zr75": [7.3, 9.25, 1.59], "Zr76": [3.0, 2.78, 4.47], "Zr77": [8.45, 4.33, 8.25], "Zr78": [0.15, 6.69, 9.0], "Zr79": [5.44, 2.51, 7.7], "Zr80": [7.26, 0.61, 10.04], "Zr81": [8.38, 7.53, 10.12], "Zr82": [1.66, 1.44, 1.62], "Zr83": [7.89, 3.7, 0.48], "Zr84": [10.78, 4.38, 3.03], "Zr85": [10.85, 1.71, 9.5], "Zr86": [5.32, 11.05, 5.41], "Zr87": [4.04, 9.83, 1.67], "Zr88": [5.87, 1.57, 2.38], "Zr89": [5.1, 5.24, 5.52], "Zr90": [5.41, 8.26, 4.19], "Zr91": [10.85, 6.29, 5.84], "Zr92": [1.23, 9.45, 3.61], "Zr93": [1.96, 9.71, 10.28], "Zr94": [7.88, 6.15, 3.91], "Zr95": [2.4, 4.1, 7.58], "Zr96": [9.0, 9.47, 4.52], "Zr97": [2.4, 5.25, 0.23], "Zr98": [5.48, 6.19, 1.32], "Zr99": [2.59, 6.54, 3.58], "Zr100": [8.26, 3.01, 4.91], "Zr101": [0.26, 1.38, 5.06], "Zr102": [9.49, 1.45, 2.2], "Zr103": [7.15, 8.35, 7.05], "Zr104": [10.69, 7.28, 1.55], "Zr105": [8.44, 0.9, 7.16], "Zr106": [4.62, 9.93, 8.41], "Zr107": [5.67, 6.0, 8.92], "Tl108": [4.1, 2.28, 10.67]}}, "gap_in_hse06_ev": 4.98, "gap_in_r2scan_ev": 3.82, "levels": [{"charges": "0/−1", "above_valence_edge_in_hse06_ev": 0.89, "below_conduction_edge_in_hse06_ev": 4.08, "above_valence_edge_in_r2scan_ev": 0.14, "notes_on_hse06": ["Here the spin changes on the atoms beside the Tl, and hardly on the Tl itself."]}, {"charges": "−1/−2", "above_valence_edge_in_hse06_ev": 3.31, "below_conduction_edge_in_hse06_ev": 1.66, "above_valence_edge_in_r2scan_ev": 2.47}, {"charges": "−2/−3", "above_valence_edge_in_hse06_ev": 2.71, "below_conduction_edge_in_hse06_ev": 2.27, "above_valence_edge_in_r2scan_ev": 1.95}, {"charges": "−1/−3", "above_valence_edge_in_hse06_ev": 3.01, "below_conduction_edge_in_hse06_ev": 1.97, "above_valence_edge_in_r2scan_ev": 2.21}], "vertical_levels": [{"from_charge": "0", "to_charge": "−1", "above_valence_edge_in_hse06_ev": 2.3, "below_conduction_edge_in_hse06_ev": 2.68}, {"from_charge": "−1", "to_charge": "−2", "above_valence_edge_in_hse06_ev": 4.74, "below_conduction_edge_in_hse06_ev": 0.24}, {"from_charge": "−2", "to_charge": "−1", "above_valence_edge_in_hse06_ev": 1.89, "below_conduction_edge_in_hse06_ev": 3.09}, {"from_charge": "−2", "to_charge": "−3", "above_valence_edge_in_hse06_ev": 3.93, "below_conduction_edge_in_hse06_ev": 1.05}, {"from_charge": "−3", "to_charge": "−2", "above_valence_edge_in_hse06_ev": 1.59, "below_conduction_edge_in_hse06_ev": 3.39}], "u_by_charge_in_hse06_ev": {"−2": -0.61}, "states_in_hse06": [{"charge": "0", "unpaired_electrons": 1, "carriers": "on or beside the defect", "lowest_of_the_charges_tried_at_fermi_levels": "below 0.89 eV", "formation_energy_in_r2scan_ev": 10.14, "bonds_of_the_added_Tl": "O at 2.12, O at 2.15, O at 2.18, O at 2.20, O at 2.40, O at 2.40 Å", "atoms_with_most_spin": [{"atom": "O31", "spin": 0.86, "from_the_added_atom_angstrom": 2.4, "bonds": "Zr at 2.18, Zr at 2.30, Tl at 2.40 Å"}], "other_minima": [{"uncorrected_energy_over_this_in_hse06_ev": -0.2, "unpaired_electrons": 1, "carriers": "some trapped elsewhere in the film"}, {"uncorrected_energy_over_this_in_hse06_ev": 0.2, "unpaired_electrons": 1, "carriers": "some trapped elsewhere in the film"}, {"uncorrected_energy_over_this_in_hse06_ev": 0.4, "unpaired_electrons": 1, "carriers": "some trapped elsewhere in the film"}], "unpaired_electrons_tried_in_either_method": [1], "starts": {"HSE06": 4, "r²SCAN": 12}, "largest_force_ev_per_angstrom": 0.032, "relaxed_positions_of_atoms_that_moved_over_0.15_angstrom": {"O33": [5.87, 3.05, 0.99], "O51": [4.03, 3.44, 8.78], "Tl108": [4.29, 2.52, 10.7]}}, {"charge": "−1", "unpaired_electrons": 0, "lowest_of_the_charges_tried_at_fermi_levels": "above 0.89 eV and below 3.01 eV", "formation_energy_in_r2scan_ev": 10.28, "correction_included_in_hse06_ev": 0.06, "bonds_of_the_added_Tl": "O at 2.12, O at 2.15, O at 2.16, O at 2.32, O at 2.36, O at 2.46 Å", "unpaired_electrons_tried_in_either_method": [0], "starts": {"HSE06": 1, "r²SCAN": 9}, "largest_force_ev_per_angstrom": 0.035, "relaxed_positions_of_atoms_that_moved_over_0.15_angstrom": {"O1": [5.53, 8.13, 8.5], "O15": [5.98, 11.01, 1.08], "O16": [10.74, 1.31, 0.63], "O19": [3.95, 9.65, 10.57], "O23": [4.42, 5.48, 10.45], "O24": [4.75, 9.17, 6.22], "O28": [7.43, 5.18, 1.84], "O31": [2.09, 0.96, 10.44], "O33": [5.29, 3.5, 1.31], "O39": [7.17, 4.57, 9.83], "O49": [9.58, 6.02, 10.5], "O51": [4.0, 3.43, 8.78], "O53": [9.6, 3.42, 9.61], "O57": [9.4, 7.54, 5.34], "O58": [6.52, 6.85, 10.8], "O59": [7.85, 2.06, 0.56], "O66": [2.2, 3.32, 0.54], "O69": [9.77, 3.47, 1.67], "O71": [0.48, 10.37, 9.08], "Zr73": [10.67, 9.47, 7.56], "Zr78": [0.03, 6.62, 9.03], "Zr80": [7.29, 0.8, 10.11], "Zr81": [8.24, 7.66, 10.09], "Zr83": [8.44, 4.1, 0.32], "Zr85": [11.07, 1.48, 9.51], "Zr88": [5.79, 1.87, 2.33], "Zr94": [7.86, 6.09, 3.76], "Zr98": [5.47, 5.69, 1.29], "Zr103": [6.94, 8.41, 7.0]}}, {"charge": "−2", "unpaired_electrons": 1, "carriers": "on or beside the defect", "formation_energy_in_r2scan_ev": 12.74, "correction_included_in_hse06_ev": 0.26, "bonds_of_the_added_Tl": "O at 2.22, O at 2.23, O at 2.38, O at 2.42, O at 2.55 Å", "atoms_with_most_spin": [{"atom": "Tl108", "spin": 0.38}, {"atom": "O33", "spin": 0.18, "from_the_added_atom_angstrom": 2.4, "bonds": "Zr at 1.99, Zr at 2.17, Tl at 2.42 Å"}, {"atom": "O50", "spin": 0.12, "from_the_added_atom_angstrom": 2.4, "bonds": "Zr at 2.09, Zr at 2.11, Zr at 2.28, Tl at 2.38 Å"}], "unpaired_electrons_tried_in_either_method": [1], "starts": {"HSE06": 1, "r²SCAN": 13}, "largest_force_ev_per_angstrom": 0.037, "relaxed_positions_of_atoms_that_moved_over_0.15_angstrom": {"O1": [5.57, 8.13, 8.48], "O3": [7.6, 2.15, 3.22], "O15": [5.95, 10.99, 1.09], "O16": [10.68, 1.38, 0.65], "O19": [3.94, 9.62, 10.58], "O24": [4.76, 9.17, 6.19], "O26": [9.0, 11.47, 9.24], "O28": [7.45, 5.37, 1.83], "O31": [1.98, 0.92, 10.42], "O32": [7.56, -1.19, 10.44], "O33": [5.38, 3.72, 1.65], "O39": [7.1, 4.59, 9.86], "O49": [9.56, 6.07, 10.55], "O51": [3.94, 3.41, 8.71], "O53": [9.52, 3.51, 9.66], "O57": [9.38, 7.54, 5.35], "O58": [6.47, 6.92, 10.75], "O59": [7.7, 2.12, 0.59], "O60": [2.14, 0.67, 4.41], "O62": [3.72, 1.21, 1.85], "O66": [2.22, 3.3, 0.49], "O69": [9.65, 3.5, 1.74], "O71": [0.45, 10.31, 9.06], "Zr73": [10.68, 9.44, 7.53], "Zr78": [0.0, 6.61, 9.05], "Zr80": [7.24, 0.82, 10.12], "Zr81": [8.24, 7.68, 10.1], "Zr83": [8.36, 4.13, 0.35], "Zr85": [11.1, 1.41, 9.53], "Zr88": [5.81, 1.91, 2.33], "Zr98": [5.46, 5.87, 1.35], "Zr103": [6.98, 8.4, 7.0], "Tl108": [4.36, 2.67, 10.76]}}, {"charge": "−3", "unpaired_electrons": 0, "carriers": "on or beside the defect", "lowest_of_the_charges_tried_at_fermi_levels": "above 3.01 eV", "formation_energy_in_r2scan_ev": 14.69, "correction_included_in_hse06_ev": 0.61, "bonds_of_the_added_Tl": "O at 2.29, O at 2.35, O at 2.52, Zr at 2.93 Å", "unpaired_electrons_tried_in_either_method": [0, 2], "starts": {"HSE06": 1, "r²SCAN": 18}, "largest_force_ev_per_angstrom": 0.026, "relaxed_positions_of_atoms_that_moved_over_0.15_angstrom": {"O1": [5.69, 8.13, 8.43], "O3": [7.6, 2.16, 3.22], "O4": [1.05, 2.9, 8.54], "O15": [5.95, 11.01, 1.11], "O16": [10.67, 1.4, 0.64], "O18": [6.65, 10.39, 7.58], "O24": [4.69, 9.18, 6.13], "O26": [8.98, 11.49, 9.25], "O28": [7.49, 5.45, 1.81], "O31": [1.97, 0.91, 10.42], "O32": [7.55, -1.16, 10.44], "O33": [5.42, 3.88, 1.88], "O39": [7.09, 4.6, 9.88], "O43": [6.99, 9.52, 5.19], "O49": [9.59, 6.12, 10.57], "O50": [5.31, 0.82, 9.25], "O51": [3.88, 3.37, 8.67], "O53": [9.51, 3.57, 9.66], "O54": [9.71, 6.13, 2.79], "O55": [1.69, 5.51, 9.29], "O57": [9.34, 7.56, 5.41], "O59": [7.71, 2.16, 0.62], "O60": [2.13, 0.67, 4.43], "O62": [3.69, 1.21, 1.96], "O63": [4.38, 0.83, 6.88], "O66": [2.26, 3.28, 0.49], "O69": [9.65, 3.52, 1.75], "O71": [0.47, 10.3, 9.05], "O72": [4.18, 6.09, 7.46], "Zr73": [10.7, 9.46, 7.52], "Zr78": [0.01, 6.62, 9.05], "Zr80": [7.19, 0.87, 10.15], "Zr81": [8.24, 7.71, 10.11], "Zr83": [8.37, 4.17, 0.35], "Zr85": [11.1, 1.39, 9.53], "Zr86": [5.5, 11.06, 5.38], "Zr88": [5.79, 2.01, 2.3], "Zr98": [5.47, 5.9, 1.37], "Tl108": [4.54, 2.69, 10.75]}}]}